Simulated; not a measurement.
{"formula": "LaRhGa11", "space_group": "C2/m", "property": "optical response and colour of a metal", "method": {"name": "r²SCAN", "program": "dft", "known_error": "In our tests on 21 metals, its reflectance near 633 nm missed the measured one by 4 percentage points in the median, but by 19 to 28 in copper, TiN and AuAl₂, and in an earlier test by 38 in VN."}, "notes": ["The spectrum is that of independent particles, without local fields or spin–orbit coupling. The free electrons' damping isn't calculated, but taken as 0.1 eV. The transitions between bands are smeared by 0.1 eV, and their lifetimes, which would smooth peaks and dips, are left out.", "A reflectance is a flat surface's at normal incidence, and the colour is that of its mirror reflection in daylight. They and ε are means over polarisations. The film is free-standing and has that mean ε, and the sunlight is AM1.5G. The sphere is far smaller than the wavelength, and a value for a range is a mean over photon energy.", "r²SCAN misplaces the f levels of La, so the transitions from or to them are unreliable.", "The lowest plasmon is taken as the first energy at which ε₁ rises through zero with an ε₂ under 2, or under 5 if that zero is sharp. The strongest peak of energy loss can lie far higher. Over 8 eV ε₁ often grazes zero, so the plasmon can be many eV wide, and another zero could have counted. Its energy hasn't been tested against measurement."], "values": {"unscreened_plasma_energy_of_free_electrons_eV": 5.09, "least_unscreened_plasma_energy_over_polarisations_eV": 3.99, "polarisation_of_plasmon_and_onset": "in the direction in which the crystal conducts best", "lowest_plasmon_eV": 13.89, "interband_onset_eV": null, "reflectance_percent": {"450 nm": 72, "550 nm": 70, "633 nm": 73, "650 nm": 74}, "permittivity_at_633_nm": {"ε1": -19, "ε2": 31}, "interband_ε2": {"0.5 eV": 144, "0.75 eV": 121, "1 eV": 78, "1.25 eV": 56, "1.5 eV": 47, "2 eV": 30, "3 eV": 18, "5 eV": 6.4}, "plasmonic_quality_−ε1/ε2_at_633_nm": 0.61, "colour_CIELAB": {"L*": 87, "a*": 2, "b*": 0, "C*": 2}, "sunlight_absorbed_by_an_opaque_piece_percent": 25, "daylight_through_a_10_nm_film_percent": 13, "width_of_hyperbolic_range_eV": 0.0, "absorption_of_a_small_sphere_in_water_um2_per_um3": {"400 to 700 nm": 8.3, "700 to 1350 nm": 2.3}, "mean_interband_ε2_from_800_to_2500_nm": 86}, "structure": {"cell": {"a": 5.161, "b": 12.209, "c": 7.849, "beta": 108.28}, "sites": [["La", "2a", 0, 0, 0], ["Rh", "2d", 0, 0.5, 0.5], ["Ga", "2c", 0, 0, 0.5], ["Ga", "4e", 0.25, 0.25, 0], ["Ga", "8j", 0.1224, 0.3885, 0.2389], ["Ga", "8j", 0.2027, 0.1747, 0.3682]], "relaxed_in": "r²SCAN", "starting_structure": "a calculated one from the Alexandria database"}, "ground_state": {"method": "r²SCAN", "program": "dft", "energy_above_hull_meV_per_atom": 134, "magnetic_order": "none"}, "notes_on_the_results": {"notes": ["The free electrons' plasma energy is 5.09 eV (5.9 at 32° from a, 5.2 at 14° from c and 4.0 along b). The plasmon is given for light polarised in the direction in which the crystal conducts best. With the transitions between bands, the lowest plasmon lies at 13.89 eV, where that polarisation's ε₁ rises through zero and ε₂, with the free electrons' part, is 0.26.", "For light polarised in the direction in which the crystal conducts best, the ε₂ of the transitions between bands is already over 1 at 0.3 eV, the lowest energy that is looked at, so no onset is given. A clear window, in which it stays under 1 just above the plasmon, is looked for only where the plasmon lies under 5 eV.", "At 633 nm, by axis, ε is −29 + 26i at 43° from c, −19 + 34i at 25° from a and −10 + 33i along b. Depending on the polarisation, the reflectance runs from 67 to 80%, a contrast of 12 points by the unrounded values.", "The absorption of a small sphere of it in water has no strong, clear peak between 0.5 and 5 eV, but rises to 57 μm² per μm³ by 5 eV. The sphere's plasmon needs ε₁ near −3.5 and a small ε₂."]}, "run_times": {"this_property": ["r²SCAN single point with independent-particle optics (13 atoms, 300 k-points, 174 bands, k·p interpolation between the k-points): 2.2 min on 16 vCPUs (Intel Xeon)."]}}